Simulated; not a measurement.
{"material": "amorphous Zn₄₉Ga₃₄In₁₇ oxide", "family": "amorphous oxide semiconductors", "design": {"base": "Zn", "second": "Ga", "second_percent": 34, "third": "In", "third_percent": 17, "fourth": null, "fourth_percent": 0}, "nominal_atomic_percent": {"Ga": 15.08, "In": 7.54, "O": 55.65, "Zn": 21.73}, "method": "One cell of this glass, which learned potentials quenched from the melt and DFT then relaxed. One cell's values scatter about the glass's. Springs kept the hot anions from pairing. So fast a quench leaves more disorder than a real glass has, and the composition may really crystallise or unmix. VASP then calculated the cells in r²SCAN+rVV10 at one k-point, without spin. A cell counts as relaxed if no force is over 0.15 eV/Å. A learned potential proposes how the ions follow a strain or a field, and directions in which it slides are pinned. That can leave one cell's modulus a fifth too high. The moduli are Voigt's averages, an upper bound. Neighbours are counted within 1.32 times the cation's usual distance to its three nearest anions, and their means are over the cations. The mean bond length averages each kind of bond's median. The formation energy is from the elements' crystals and molecules, whose runs had their own cutoff and k-meshes, with no correction. The electrons' responses are plain r²SCAN's. The spectrum is of independent electrons on a finer mesh, with the empty bands raised by HSE06's shift. Tauc's line is fitted where α is 30,000 to 200,000 per cm, and no gap is given where it ends well below the cells' lowest transitions. The index is at 633 nm, from ε∞ in a finite field, with that spectrum's dispersion.", "check_against_measurements": {"summary": "Against measurements on dense films and bulk glasses of oxides and oxynitrides, this method's mean error, and its root-mean-square error in a change, were: density 1% low and 5% (45 cases); Young's modulus 18% low and 21% (29 cases); index 1% high and 3% (34 cases); dielectric constant κ 3% low and 37% (76 cases); Tauc gap 13% low and 23% (31 cases, and 1 with no value). Over amorphous materials of all sorts, they were 1% high and 2% for 50 bond lengths, and 1% high and 13% for 53 coordination numbers. No formation energy or thermal conductivity was compared.", "properties": {"density": {"bar": "met", "least_change_taken_as_resolved": "12%"}, "Young's modulus": {"bar": "missed, with an error in a change of 21% (23% among films), against a bar of 11% and 64% for predicting no change", "least_change_taken_as_resolved": "26%"}, "refractive index": {"bar": "missed, with an error in a change of 4.1% among films, against a bar of 3.5% and 19% for predicting no change", "least_change_taken_as_resolved": "7%"}, "dielectric constant κ": {"bar": "missed, with an error in a change of 37% (45% among films), against a bar of 15% and 90% for predicting no change", "least_change_taken_as_resolved": "57%"}, "mean bond length": {"bar": "missed, with an error in a change of 2.7% among films, against a bar of 2% and 22% for predicting no change", "least_change_taken_as_resolved": "4%"}, "mean coordination number": {"bar": "missed, with an error in a change of 13% (15% among films), against a bar of 10% and 69% for predicting no change", "least_change_taken_as_resolved": "17%"}}}, "atoms_in_the_cell": {"Ga": 14, "In": 8, "O": 54, "Zn": 21}, "density_g_per_cm3": 5.637, "youngs_modulus_gpa": 97.835, "mean_coordination": 4.488, "mean_bond_length_angstrom": 2.003, "formation_energy_ev_per_atom": -1.754, "bulk_modulus_gpa": 90.634, "shear_modulus_gpa": 37.056, "failures": [], "structure_from_the_learned_potential": {"cubic_cell_side_angstrom": 10.662, "positions_angstrom": {"Ga": [[3.214, 4.928, 1.979], [0.128, 0.29, 7.04], [1.637, 5.019, 4.876], [7.395, 8.16, 0.207], [5.569, 2.226, 6.437], [3.642, 10.223, 6.634], [6.885, 7.89, 3.18], [6.633, 10.467, 8.258], [2.41, 6.846, 9.91], [8.918, 5.326, 2.833], [8.184, 5.476, 8.237], [5.168, 0.267, 4.252], [7.973, 3.894, 5.445], [4.619, 7.629, 1.228]], "In": [[3.477, 7.88, 4.498], [2.622, 2.426, 7.139], [6.075, 7.946, 6.632], [8.181, 1.82, 3.062], [4.843, 4.846, 4.575], [0.9, 7.201, 2.482], [0.839, 9.487, 10.072], [5.844, 0.089, 1.112]], "O": [[8.799, 2.336, 5.065], [4.597, 6.547, 5.775], [4.993, 9.567, 7.861], [1.211, 3.697, 8.001], [9.209, 4.683, 9.564], [6.17, 3.405, 5.126], [4.225, 1.173, 5.629], [1.223, 1.366, 5.976], [4.181, 9.299, 0.695], [10.424, 5.491, 1.759], [6.963, 0.329, 3.953], [10.307, 1.681, 2.891], [8.73, 7.453, 9.884], [0.395, 4.034, 4.074], [3.24, 6.411, 0.892], [9.402, 6.495, 7.177], [8.012, 3.838, 2.214], [2.753, 0.483, 8.017], [2.503, 5.956, 3.469], [7.698, 9.217, 7.309], [7.177, 1.486, 9.094], [3.664, 5.872, 8.898], [10.155, 2.662, 0.369], [7.444, 1.452, 1.149], [6.853, 0.934, 6.66], [7.942, 3.909, 7.256], [10.449, 7.592, 4.141], [4.635, 2.987, 7.804], [4.91, 4.58, 2.554], [5.026, 7.504, 3.031], [1.833, 0.366, 0.676], [5.958, 6.915, 0.218], [2.57, 8.583, 9.178], [9.788, 10.163, 0.298], [0.136, 9.33, 8.041], [9.919, 10.238, 5.54], [6.365, 4.168, 10.345], [7.434, 8.122, 4.906], [7.05, 9.086, 1.806], [2.068, 8.882, 3.25], [8.381, 5.408, 4.584], [0.934, 7.701, 0.531], [6.606, 6.371, 7.941], [6.839, 9.746, 10.004], [2.312, 8.991, 6.007], [4.37, 0.559, 2.643], [3.132, 4.098, 5.63], [4.52, 1.219, 10.432], [2.285, 3.466, 1.487], [0.855, 6.524, 8.974], [7.689, 6.544, 2.176], [4.838, 9.349, 5.227], [9.933, 1.36, 8.266], [1.627, 6.24, 6.272]], "Zn": [[8.24, 3.371, 0.235], [6.45, 5.089, 1.439], [0.352, 5.342, 7.563], [0.078, 2.188, 4.727], [1.523, 7.977, 7.5], [0.353, 3.505, 2.027], [9.086, 7.067, 5.348], [5.488, 5.684, 9.376], [7.984, 10.204, 5.458], [0.013, 0.919, 1.218], [2.891, 10.075, 2.009], [10.621, 2.998, 9.231], [3.077, 1.922, 0.768], [10.158, 6.248, 10.478], [3.342, 5.512, 7.119], [9.143, 8.277, 8.185], [3.793, 10.15, 9.482], [8.399, 0.54, 10.295], [5.569, 2.599, 9.525], [0.671, 9.251, 4.727], [8.319, 2.043, 7.546]]}}, "structure_relaxed_by_dft": {"cubic_cell_side_angstrom": 10.677, "positions_angstrom": {"Ga": [[3.216, 4.927, 1.983], [0.137, 0.287, 7.051], [1.637, 5.024, 4.886], [7.406, 8.175, 0.211], [5.583, 2.246, 6.447], [3.647, 10.244, 6.652], [6.891, 7.899, 3.196], [6.646, 10.487, 8.274], [2.412, 6.853, 9.927], [8.943, 5.34, 2.838], [8.192, 5.483, 8.254], [5.171, 0.277, 4.265], [7.988, 3.903, 5.445], [4.625, 7.636, 1.239]], "In": [[3.477, 7.897, 4.517], [2.634, 2.431, 7.139], [6.084, 7.965, 6.649], [8.189, 1.83, 3.067], [4.852, 4.871, 4.578], [0.91, 7.21, 2.487], [0.848, 9.497, 10.08], [5.852, 0.098, 1.12]], "O": [[8.814, 2.336, 5.068], [4.606, 6.562, 5.794], [5.001, 9.587, 7.878], [1.194, 3.69, 7.976], [9.22, 4.683, 9.583], [6.177, 3.425, 5.128], [4.224, 1.187, 5.65], [1.242, 1.358, 5.977], [4.192, 9.313, 0.7], [10.457, 5.501, 1.758], [6.973, 0.342, 3.957], [10.316, 1.686, 2.894], [8.742, 7.456, 9.901], [0.383, 4.041, 4.082], [3.239, 6.418, 0.9], [9.416, 6.505, 7.193], [8.036, 3.844, 2.218], [2.749, 0.494, 8.041], [2.513, 5.965, 3.479], [7.712, 9.232, 7.329], [7.199, 1.497, 9.106], [3.661, 5.854, 8.921], [10.171, 2.649, 0.362], [7.465, 1.452, 1.153], [6.858, 0.937, 6.668], [7.963, 3.913, 7.263], [10.465, 7.602, 4.143], [4.639, 2.997, 7.823], [4.921, 4.583, 2.558], [5.027, 7.5, 3.053], [1.828, 0.36, 0.672], [5.966, 6.921, 0.218], [2.58, 8.587, 9.183], [9.806, 10.166, 0.28], [0.148, 9.335, 8.05], [9.931, 10.251, 5.547], [6.38, 4.175, 10.361], [7.442, 8.139, 4.927], [7.042, 9.099, 1.818], [2.071, 8.893, 3.258], [8.399, 5.427, 4.595], [0.941, 7.727, 0.54], [6.608, 6.383, 7.948], [6.852, 9.771, 10.028], [2.318, 9.014, 6.011], [4.372, 0.563, 2.647], [3.142, 4.108, 5.638], [4.532, 1.224, 10.451], [2.28, 3.466, 1.479], [0.848, 6.519, 8.999], [7.707, 6.559, 2.179], [4.847, 9.365, 5.236], [9.947, 1.357, 8.279], [1.637, 6.263, 6.283]], "Zn": [[8.255, 3.37, 0.234], [6.465, 5.1, 1.439], [0.353, 5.355, 7.568], [0.086, 2.183, 4.735], [1.53, 7.982, 7.5], [0.344, 3.503, 2.021], [9.105, 7.088, 5.364], [5.493, 5.693, 9.389], [7.995, 10.213, 5.461], [0.001, 0.904, 1.228], [2.894, 10.088, 2.012], [10.623, 3.017, 9.235], [3.065, 1.916, 0.751], [10.173, 6.258, 10.507], [3.356, 5.529, 7.129], [9.163, 8.292, 8.202], [3.796, 10.163, 9.502], [8.42, 0.547, 10.305], [5.584, 2.605, 9.54], [0.667, 9.27, 4.726], [8.335, 2.042, 7.544]]}}, "run_times": ["melt and quench on the learned potential PET-MAD-S 1.6 (with VASP's single points, to correct its pressure), 6 runs (97 to 104 atoms): 2,342 to 4,768 s each on 16 vCPUs (AMD EPYC, Intel Xeon).", "r²SCAN+rVV10 relaxation in VASP, 6 runs (97 to 104 atoms): 931 to 3,381 s each on 16 vCPUs (AMD EPYC, Intel Xeon).", "r²SCAN response to a field in VASP, 4 runs (97 to 104 atoms): 1,730 to 4,208 s each on 16 vCPUs (AMD EPYC, Intel Xeon).", "r²SCAN+rVV10 force constants in VASP, 4 runs (97 to 104 atoms): 1,524 to 2,700 s each on 16 vCPUs (AMD EPYC, Intel Xeon).", "r²SCAN+rVV10 elastic constants in VASP, 6 runs (97 to 104 atoms): 1,884 to 3,530 s each on 16 vCPUs (AMD EPYC, Intel Xeon).", "HSE06 levels in VASP, 4 runs (97 to 104 atoms): 364 to 400 s each on 16 vCPUs (AMD EPYC).", "r²SCAN optical spectrum in VASP, 4 runs (97 to 104 atoms): 1,717 to 3,255 s each on 16 vCPUs (AMD EPYC)."]}